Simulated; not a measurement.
{"material": "amorphous SiO₂/largely crystalline HfO₂ with an oxide layer of 50% La and 50% Lu, at 3.6×10¹⁴ cations/cm²", "family": "thinner and thicker dipole layers between amorphous silica and largely crystalline hafnia", "design": {"dopant": "Lu", "codopant": "La", "share": 50, "cations": 4}, "added_cations_1e14_per_cm2": {"La": 1.81, "Lu": 1.81}, "method": "Learned potentials made this structure. NEP89 quenched the two films, and PET-MAD relaxed them, and then, with every mass set to 25 u, melted the middle of the stack at 5000 K, held it at 3200 K for 4.5 ps, cooled it to 1400 K in 9 ps and then to 100 K, and relaxed it. r²SCAN at 500 eV (PAW, Γ point, dipole correction) then relaxed it for up to 12 steps, towards 0.12 eV/Å. Atoms tagged 0 stayed where the potentials put them, and those tagged 2 moved as one body. The undoped stacks' and crystalline oxides' values were calculated beforehand in the DFT code, with the same PAW files. A threshold shift is the vacuum step of a blank, which is the same stack with a layer of HfO₂, less this stack's. The blank's layer has as many cations as this one. What HSE06 adds to the blank is taken from a blank with eight. No cell was tested for whether bonds still join the silica to the hafnia.", "check_against_measurements": "At this dose the method failed its check. With La, Al and Y, mean shifts from the blank were 0.165 V off, where predicting no shift gives 0.166, though the three came out in the measured order. From the stack with no layer, which wasn't the check's zero, they were 0.05 V off. The measured values were interpolated or scaled from other doses, and the other elements and quantities are unchecked at this one. Measured with La alone, in other stacks: −55 mV for each 10¹⁴/cm² (Suarez-Segovia et al., IEEE Electron Device Letters), and −0.35 V from a cap of unknown dose (Sato et al., VLSI Symposium 2008). No measured shift was compared for Lu.", "limits": "There is no silicon channel, gate metal or fixed charge, and the layer was put at the interface by hand. The potentials have no explicit long-range electrostatics. PET-MAD's energies favour large dipoles more than r²SCAN's do, so it probably exaggerates differences between layers. The slab's free faces can set its gap. The melt's height is fixed by an assumed volume for each oxide, which the added thickness mostly repeats.", "note": "This is one small glass. Its step scatters from glass to glass by 0.6 to 1.2 V, depending on the layer, so only the mean of many is a prediction. A state's shares are as the DFT code divides it among the atoms, and another division would give other shares.", "zero_of_the_shifts": "The blank only adds HfO₂ to HfO₂, which should shift nothing, yet its vacuum step lies 0.21 ± 0.05 V from that of the stack with no layer, for an unknown cause. So the zero of these shifts is unsure by about that much, and those from the blank were mostly more negative than the measured ones.", "threshold_shift_of_all_cells_V": {"mean": -0.319, "standard_error": 0.07, "cells": 128, "mean_from_the_stack_with_no_layer": -0.106}, "r2SCAN": {"vacuum_step_hafnia_less_silica_eV": -0.716, "slab_gap_eV": 3.76, "highest_filled_state_shares": {"O": 0.95, "Si": 0.0, "Hf": 0.05, "Lu": 0.0, "La": 0.0}, "lowest_empty_state_shares": {"O": 0.06, "Si": 0.0, "Hf": 0.02, "Lu": 0.0, "La": 0.91}, "threshold_shift_V": -0.952, "largest_force_left_eV_per_angstrom": 0.113, "dopants": {"La": {"effective_coordination_number": 3.93, "oxygen_bond_angstrom": 2.335, "share_of_its_oxygens_on_Si": 0.5, "share_of_its_oxygens_on_Hf": 0.62}, "Lu": {"effective_coordination_number": 4.56, "oxygen_bond_angstrom": 2.174, "share_of_its_oxygens_on_Si": 0.6, "share_of_its_oxygens_on_Hf": 0.6}}, "Si_O_Si_bridges": 43, "oxygens_on_one_Si": 10, "O_O_bonds": 0}, "structure_from_the_learned_potentials": {"cell_angstrom": [10.5, 10.5, 28.0], "elements": "O O O Si O O Si O O Si Si Si O O Si Si O Si O Si O Si Si Si O O Si O Si O O O Si Si O O Si O O Si O O Si O O O O O O O O O O Si O Si Si O O Si O O O O O O O O Si O O O O O O O Hf Hf Hf Hf Hf Hf O Hf O Hf O O O O Hf O Hf O O O Hf O O Hf O O O O O O Hf Hf O O O O Hf Hf O O O O O O O O O O Hf O O O O O Hf Hf Hf Hf O Hf O Hf O O O O O Hf Lu La O O La Lu O O O O", "tags": "1001000010000011101111011111001000101000010000101111001100011000011101012112222121111112122211222211221111112121212121112122212122112222121212211111111111", "positions_angstrom": [[2.251, 9.901, 12.895], [1.394, 6.51, 7.551], [8.62, 4.161, 5.294], [0.432, 6.712, 11.338], [8.257, 10.079, 8.833], [5.277, 7.773, 5.765], [3.845, 8.242, 6.333], [9.301, 0.424, 6.732], [5.044, 8.239, 10.322], [4.896, 7.31, 9.044], [1.675, 0.043, 8.919], [8.517, 4.153, 8.422], [9.757, 8.275, 7.465], [2.667, 0.768, 7.882], [8.284, 10.156, 10.491], [7.099, 2.44, 11.183], [1.397, 2.046, 11.513], [6.628, 7.547, 6.619], [4.193, 5.976, 9.75], [3.29, 10.454, 11.81], [3.837, 2.203, 9.847], [6.802, 7.757, 14.363], [4.367, 3.67, 6.336], [5.887, 8.671, 11.616], [7.377, 8.935, 11.096], [10.101, 5.334, 11.639], [8.599, 4.832, 11.258], [0.092, 7.629, 12.642], [2.022, 5.938, 6.168], [6.277, 7.185, 8.186], [7.374, 0.87, 11.112], [3.202, 4.806, 6.202], [3.911, 0.792, 6.872], [8.727, 9.536, 7.383], [6.426, 2.752, 9.725], [3.847, 7.892, 7.937], [9.984, 7.9, 14.174], [3.892, 2.138, 5.914], [4.679, 3.568, 7.926], [0.535, 7.675, 8.272], [0.061, 2.708, 6.462], [8.516, 3.206, 11.398], [7.195, 4.681, 5.964], [7.486, 8.92, 6.551], [1.434, 8.998, 8.515], [0.747, 5.16, 5.452], [8.364, 7.958, 14.084], [3.81, 9.864, 6.091], [0.132, 7.214, 9.82], [9.721, 10.218, 11.17], [6.018, 7.697, 12.889], [2.995, 4.085, 11.379], [7.202, 4.192, 7.502], [10.064, 4.243, 6.113], [7.342, 5.576, 11.907], [3.471, 5.635, 11.161], [5.148, 2.332, 8.854], [7.341, 6.294, 5.903], [0.371, 0.977, 8.718], [2.899, 2.484, 11.147], [2.546, 10.382, 10.347], [2.702, 7.331, 5.579], [9.688, 4.899, 7.565], [8.979, 2.593, 8.538], [5.714, 4.137, 5.486], [2.051, 6.418, 11.459], [3.724, 1.512, 12.238], [8.373, 5.084, 9.685], [9.943, 1.676, 7.587], [4.313, 5.836, 12.524], [5.21, 1.019, 7.867], [4.78, 9.794, 12.168], [9.982, 0.944, 22.706], [1.334, 4.809, 16.861], [10.028, 9.857, 19.118], [1.233, 3.337, 20.69], [2.986, 4.754, 21.172], [1.233, 2.091, 22.278], [8.239, 7.336, 22.281], [8.508, 2.885, 15.32], [6.485, 4.755, 21.171], [10.237, 0.298, 16.148], [6.016, 8.918, 15.087], [6.182, 4.88, 13.359], [4.528, 3.848, 14.256], [1.281, 8.878, 18.612], [4.684, 4.414, 16.923], [8.244, 8.585, 20.699], [3.66, 0.797, 15.221], [1.235, 5.864, 20.891], [9.986, 10.0, 21.184], [1.236, 8.586, 20.698], [0.967, 3.351, 18.337], [6.524, 9.338, 18.938], [9.989, 8.632, 22.661], [2.984, 8.634, 22.654], [8.234, 2.089, 22.276], [2.982, 3.387, 22.647], [8.701, 9.852, 16.824], [6.581, 5.432, 17.217], [9.983, 3.385, 22.652], [4.734, 0.616, 20.888], [7.984, 6.866, 17.639], [8.376, 4.488, 16.633], [10.361, 6.718, 15.237], [1.45, 10.132, 16.971], [3.211, 5.839, 17.374], [3.459, 0.639, 17.201], [4.736, 5.868, 20.883], [9.91, 1.544, 14.498], [6.482, 3.385, 22.642], [2.664, 2.28, 18.099], [2.982, 10.002, 21.181], [4.695, 8.517, 18.6], [2.989, 6.191, 22.7], [3.122, 6.532, 15.42], [8.236, 0.612, 20.892], [6.327, 4.455, 18.932], [10.318, 2.16, 17.142], [3.088, 9.935, 19.08], [2.984, 0.946, 22.703], [0.013, 9.419, 14.52], [1.232, 0.614, 20.893], [4.732, 3.342, 20.688], [6.484, 10.003, 21.18], [5.108, 1.499, 17.872], [6.486, 6.192, 22.699], [2.99, 4.602, 19.023], [8.24, 3.337, 20.69], [8.237, 5.865, 20.888], [8.419, 8.739, 18.43], [4.623, 3.233, 18.597], [4.733, 2.092, 22.272], [4.737, 7.338, 22.278], [9.985, 6.19, 22.704], [9.986, 4.752, 21.176], [5.127, 6.781, 17.752], [1.236, 7.337, 22.283], [10.368, 7.588, 18.018], [6.487, 8.634, 22.652], [6.898, 1.908, 15.332], [4.735, 8.59, 20.696], [6.482, 0.945, 22.701], [9.882, 5.875, 17.129], [5.169, 1.853, 14.152], [2.6, 4.912, 14.08], [7.911, 4.102, 13.99], [10.148, 4.782, 18.892], [3.774, 8.822, 14.693], [0.345, 0.524, 12.701], [6.448, 6.241, 14.973], [4.154, 9.262, 16.873], [6.105, 2.911, 12.367], [2.724, 7.423, 18.463]]}, "structure_after_r2SCAN": {"cell_angstrom": [10.5, 10.5, 28.0], "elements": "O O O Si O O Si O O Si Si Si O O Si Si O Si O Si O Si Si Si O O Si O Si O O O Si Si O O Si O O Si O O Si O O O O O O O O O O Si O Si Si O O Si O O O O O O O O Si O O O O O O O Hf Hf Hf Hf Hf Hf O Hf O Hf O O O O Hf O Hf O O O Hf O O Hf O O O O O O Hf Hf O O O O Hf Hf O O O O O O O O O O Hf O O O O O Hf Hf Hf Hf O Hf O Hf O O O O O Hf Lu La O O La Lu O O O O", "tags": "1001000010000011101111011111001000101000010000101111001100011000011101012112222121111112122211222211221111112121212121112122212122112222121212211111111111", "positions_angstrom": [[2.293, 9.954, 12.85], [1.394, 6.51, 7.551], [8.62, 4.161, 5.294], [0.45, 6.756, 11.309], [8.257, 10.079, 8.833], [5.277, 7.773, 5.765], [3.845, 8.242, 6.333], [9.301, 0.424, 6.732], [5.008, 8.302, 10.278], [4.896, 7.31, 9.044], [1.675, 0.043, 8.919], [8.517, 4.153, 8.422], [9.757, 8.275, 7.465], [2.667, 0.768, 7.882], [8.309, 10.16, 10.474], [7.162, 2.464, 11.138], [1.389, 2.063, 11.419], [6.628, 7.547, 6.619], [4.224, 5.98, 9.756], [3.315, 10.534, 11.768], [3.84, 2.242, 9.833], [6.802, 7.884, 14.23], [4.367, 3.67, 6.336], [5.874, 8.738, 11.547], [7.374, 8.957, 11.056], [10.102, 5.4, 11.649], [8.612, 4.89, 11.233], [0.124, 7.74, 12.554], [2.022, 5.938, 6.168], [6.277, 7.185, 8.186], [7.458, 0.896, 11.133], [3.202, 4.806, 6.202], [3.911, 0.792, 6.872], [8.727, 9.536, 7.383], [6.457, 2.723, 9.687], [3.847, 7.892, 7.937], [9.966, 8.03, 14.047], [3.892, 2.138, 5.914], [4.679, 3.568, 7.926], [0.535, 7.675, 8.272], [0.061, 2.708, 6.462], [8.561, 3.258, 11.345], [7.195, 4.681, 5.964], [7.486, 8.92, 6.551], [1.434, 8.998, 8.515], [0.747, 5.16, 5.452], [8.352, 8.061, 13.89], [3.81, 9.864, 6.091], [0.11, 7.21, 9.792], [9.764, 10.187, 11.106], [5.951, 7.739, 12.802], [2.943, 4.131, 11.36], [7.202, 4.192, 7.502], [10.064, 4.243, 6.113], [7.323, 5.642, 11.813], [3.462, 5.667, 11.154], [5.148, 2.332, 8.854], [7.341, 6.294, 5.903], [0.371, 0.977, 8.718], [2.885, 2.539, 11.109], [2.572, 10.399, 10.319], [2.702, 7.331, 5.579], [9.688, 4.899, 7.565], [8.979, 2.593, 8.538], [5.714, 4.137, 5.486], [2.067, 6.491, 11.4], [3.713, 1.594, 12.206], [8.396, 5.119, 9.656], [9.943, 1.676, 7.587], [4.324, 5.829, 12.503], [5.21, 1.019, 7.867], [4.83, 9.916, 12.092], [10.0, 1.188, 22.502], [1.351, 4.984, 16.675], [10.048, 10.117, 18.898], [1.251, 3.581, 20.486], [3.003, 4.998, 20.968], [1.251, 2.335, 22.074], [8.256, 7.58, 22.077], [8.614, 3.058, 15.267], [6.503, 4.999, 20.967], [10.234, 0.469, 16.008], [6.062, 9.104, 14.903], [6.229, 4.945, 13.301], [4.675, 3.828, 14.214], [1.288, 9.098, 18.425], [4.68, 4.64, 16.747], [8.262, 8.829, 20.495], [3.679, 0.962, 15.044], [1.252, 6.108, 20.687], [10.004, 10.244, 20.98], [1.254, 8.83, 20.494], [0.985, 3.565, 18.16], [6.535, 9.572, 18.743], [10.007, 8.876, 22.457], [3.002, 8.878, 22.45], [8.252, 2.333, 22.072], [3.0, 3.631, 22.443], [8.674, 10.034, 16.624], [6.592, 5.653, 17.05], [10.001, 3.629, 22.448], [4.751, 0.86, 20.684], [7.984, 7.092, 17.467], [8.382, 4.7, 16.517], [10.348, 6.888, 15.128], [1.471, 10.322, 16.764], [3.228, 6.07, 17.231], [3.462, 0.846, 17.011], [4.754, 6.112, 20.679], [9.976, 1.703, 14.355], [6.5, 3.629, 22.438], [2.668, 2.504, 17.862], [3.0, 10.246, 20.976], [4.723, 8.741, 18.419], [3.007, 6.435, 22.496], [3.119, 6.666, 15.266], [8.254, 0.856, 20.688], [6.328, 4.667, 18.749], [10.293, 2.386, 16.94], [3.099, 10.175, 18.875], [3.002, 1.19, 22.499], [-0.025, 9.552, 14.395], [1.25, 0.858, 20.689], [4.749, 3.586, 20.484], [6.502, 10.247, 20.976], [5.114, 1.715, 17.661], [6.504, 6.436, 22.495], [2.987, 4.806, 18.834], [8.258, 3.581, 20.486], [8.255, 6.109, 20.684], [8.428, 8.967, 18.248], [4.634, 3.442, 18.4], [4.75, 2.336, 22.068], [4.755, 7.582, 22.074], [10.003, 6.434, 22.5], [10.004, 4.996, 20.972], [5.136, 7.005, 17.582], [1.254, 7.581, 22.078], [10.362, 7.809, 17.873], [6.505, 8.878, 22.448], [7.046, 2.025, 15.262], [4.753, 8.834, 20.492], [6.5, 1.189, 22.496], [9.867, 6.094, 16.997], [5.333, 1.834, 14.06], [2.705, 4.817, 14.136], [7.995, 4.249, 13.907], [10.182, 5.003, 18.723], [3.778, 8.903, 14.569], [0.352, 0.563, 12.634], [6.454, 6.382, 14.875], [4.188, 9.476, 16.694], [6.17, 2.955, 12.306], [2.735, 7.658, 18.287]]}, "run_times": ["melt and quench of 2 cells with the learned potential PET-MAD, 64 runs (154 atoms): 2,233 to 4,545 s each on 4 vCPUs (AMD EPYC, Intel Xeon).", "r²SCAN relaxation, 128 runs (154 atoms): 103 to 852 s each on 16 vCPUs (AMD EPYC, Intel Xeon).", "HSE06 single point, 4 runs (154 atoms): 422 to 694 s each on 16 vCPUs (AMD EPYC)."]}